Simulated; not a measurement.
{"formula": "BiSeI", "space_group": "Pnma", "property": "relaxed structure and ground state", "method": {"name": "revPBE", "program": "dft", "in_general": "The crystal is relaxed with density functional theory in a plane-wave PAW code, using revPBE, a GGA functional, with spin. DFT starts from a learned potential's guess (PET-MAD or PET-OMat) where that lies near the starting structure, and from the starting structure too where the guess goes far. A few collinear magnetic orders are tried wherever a moment survives, and the relaxation keeps the starting symmetry unless such an order lowers it. All this is at 0 K, for perfectly ordered crystals, without zero-point energy, spin–orbit coupling, a Hubbard U or long-range dispersion forces.", "caveats": ["Spin–orbit coupling, which is left out, may narrow this gap. In our tests on 266 insulators with bismuth, pooled over methods from PBE and r²SCAN to hybrids and G₀W₀, it took 0.45 eV off the gap in the median, and up to 1.7."]}, "caution": "Some of these results are doubtful; see the notes after them.", "structure": {"cell": {"a": 11.85, "b": 4.388, "c": 13.19}, "sites": [["Bi", "4c", 0.0509, 0.25, 0.1186], ["Se", "4c", 0.3571, 0.25, 0.4904], ["I", "4c", 0.0407, 0.25, 0.7259]], "relaxed_in": "revPBE", "starting_structure": "a measured one from the Crystallography Open Database", "before_relaxation": {"space_group": "Pnma", "cell": {"a": 8.697, "b": 4.221, "c": 10.574}, "sites": [["Bi", "4c", 0.1285, 0.25, 0.1275], ["Se", "4c", 0.3306, 0.25, 0.4485], ["I", "4c", 0.0149, 0.25, 0.6718]]}}, "values": {"volume_Å3_per_atom": 57.16, "density_g_per_cm3": 4.02, "formation_energy_eV_per_atom": -0.417, "band_gap_eV": 1.92, "least_direct_gap_eV": 1.99, "magnetic_order": "none"}, "measured": ["Measured at an unlisted temperature: a = 8.697 Å, b = 4.221 Å and c = 10.574 Å (Braun and DiSalvo, Acta Crystallographica C, 2000; COD 2010577). The relaxed volume is 76.7% larger. In the measured cell, the relaxed fractional coordinates put every atom within 0.69 Å of its measured place."], "notes_on_the_results": {"notes": ["Relaxed BiSeI: space group Pnma, 12 atoms in the primitive cell, 57.16 Å³ per atom, 4.02 g/cm³", "Neighbours: Bi has 3 Se (1 at 2.71 and 2 at 2.98 Å) and 2 I at 3.19 Å [BiSe₃I₂ square pyramid]. Se has 3 Bi (1 at 2.71 and 2 at 2.98 Å). I has 2 Bi at 3.19 Å (87° apart).", "The strongest bonds, judged by their lengths, form chains, and the shortest contact between those is Se–I at 4.87 Å.", "DFT ends in this structure from a learned potential's guess, which lay near the starting structure.", "Formation energy: −0.417 eV per atom, from rhombohedral Bi (space group R-3m), trigonal Se (space group P3_121) and solid I₂ (space group Cmce).", "Magnetism: no moments survive from a start with parallel spins.", "Band gap (revPBE): 1.92 eV, indirect, from a point near k = (0, 0.17, 0) to the zone-boundary point k = (0.5, 0, 0.5). The least direct gap is 1.99 eV, at Γ. Spin–orbit coupling, which is left out, may narrow this gap. In our tests on 266 insulators with bismuth, pooled over methods from PBE and r²SCAN to hybrids and G₀W₀, it took 0.45 eV off the gap in the median, and up to 1.7. Here k is in the reciprocal axes of the conventional cell."], "on_the_method": {"caveats": ["Its layers, chains or molecules are all but unbound in this functional, so its volume probably depends on where the relaxation stopped."]}}, "run_times": {"this_calculation": ["revPBE single point (12 atoms, 30 k-points, spin-polarised): 25 s on 4 vCPUs (AMD EPYC).", "revPBE relaxation, 2 runs (12 atoms): 73 s (12 k-points, 8 steps) and 77 s (30 k-points, 17 steps) on 4 vCPUs (AMD EPYC).", "revPBE relaxation (12 atoms, 72 k-points, 2 steps): 11 s on 16 vCPUs (Intel Xeon).", "revPBE single point with band energies, 4 runs (12 atoms, 12 k-points): from 8 s (bands at 7 k-points) to 24 s (bands at 10 k-points) on 4 vCPUs (AMD EPYC), summing to 68 s.", "Together these used 19 vCPU-minutes."]}}